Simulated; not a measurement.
{"formula": "In7Te10", "space_group": "R32", "property": "piezoelectric response", "method": {"name": "r²SCAN+rVV10, from the Berry phases and stresses of strained cells, the Born charges and the vibrations at Γ, at 0 K, with the response to a field in r²SCAN", "program": "dft", "known_error": "In our tests of r²SCAN on three crystals like wurtzite, d₃₃ was 2 to 20% from the measured one, and a soft crystal's coefficients, or those whose electrons' and atoms' parts largely cancel, can be much further off."}, "notes": ["The coefficients are the independent ones of one domain, in Voigt's notation, with x along a and y in the plane of a and b. e is for a held strain, and d for a free crystal.", "The values leave out spin–orbit coupling.", "The remaining notes are on the crystal's structure and ground state.", "The gap in r²SCAN+rVV10 is typically 20 to 30% too narrow, by our tests.", "With spin–orbit coupling a gap in r²SCAN+rVV10 is usually too narrow, so it needn't be nearer the real one than the gap without."], "caution": "Some of these results are doubtful; see the notes after them.", "values": {"largest_longitudinal_e_C_per_m2": 0.07, "largest_longitudinal_d_pC_per_N": 3.0, "largest_shear_d_pC_per_N": 6.2, "size_of_hydrostatic_d_pC_per_N": 0.0, "largest_longitudinal_g_mV_m_per_N": 30.2, "largest_thickness_coupling_k2_percent": 0.1, "largest_shear_thickness_coupling_k2_percent": 0.5, "largest_clamped_film_e31f_C_per_m2": 0.11, "largest_harvesting_figure_GPa": 0.1, "e_C_per_m2": {"e11": 0.07, "e14": -0.04}, "d_pC_per_N": {"d11": 3.0, "d14": -2.3}, "elastic_constants_GPa": {"C11": 33.0, "C12": 11.1, "C13": 12.1, "C33": 46.9, "C44": 12.3, "C14": -1.4}}, "structure": {"cell": {"a": 14.998, "c": 19.016}, "sites": [["In", "6c", 0, 0, 0.073], ["In", "18f", -0.001, 0.5789, 0.2512], ["In", "18f", 0.0833, 0.8884, 0.2699], ["Te", "6c", 0, 0, 0.3362], ["Te", "9d", 0.402, 0, 0], ["Te", "9e", 0.8366, 0, 0.5], ["Te", "18f", 0.0297, 0.5642, 0.398], ["Te", "18f", 0.0444, 0.1933, 0.1299]], "relaxed_in": "r²SCAN+rVV10", "starting_structure": "a measured one from the Crystallography Open Database"}, "ground_state": {"method": "r²SCAN+rVV10", "program": "dft", "energy_above_hull_meV_per_atom": 0, "magnetic_order": "none"}, "notes_on_the_results": {"notes": ["The longitudinal e is largest in size along a, at +0.07 C/m². Of that, −0.17 comes from the electrons with the atoms held, and +0.24 from the atoms' shifts, to which the vibration at 146 cm⁻¹ (53% Te and 47% In, by kinetic energy) gives +0.17.", "A plate's most nearly longitudinal thickness vibration has a coupling k² of up to 0.1%, with the plate's normal along a. Along it, the static permittivity with the cell held is 11.2, and the stiffness against stretching is 33 GPa. A shear thickness vibration's k² is up to 0.5%, with the normal along (x, y, z) = (0.00, −0.99, 0.17). Its motion is along (x, y, z) = (1.00, 0.00, 0.00), with an e of 0.07 C/m² in size and a stiffness at zero field of 11.4 GPa. The static permittivity along that normal is 11.3.", "In a film that its substrate holds in the plane, the transverse coefficient e₃₁,f, which is the charge on its faces for a stretch in the plane, is up to 0.11 C/m² in size, with the film's normal along a. With that normal, e₃₁,f is −0.11 C/m² for a stretch along (x, y, z) = (0.00, 0.92, 0.39), against −0.01 for one across that. Of the −0.11, +0.16 comes from the electrons with the atoms held, and −0.27 from the atoms' shifts, to which the vibration at 146 cm⁻¹ (53% Te and 47% In, by kinetic energy) gives −0.17. The harvesting figure e₃₁,f²/ε is up to 0.1 GPa, with the normal along a, where the film's relative permittivity is 11.2.", "In size, the largest longitudinal d is 3.0 pC/N, along a. The largest voltage coefficient g of a plate with electrodes on its faces, which is d over the free crystal's permittivity, both along its normal, is 30.2 mV m/N, along a. The largest shear coefficient of any cut is 6.2 pC/N in size, with the field along (x, y, z) = (0.00, −0.98, 0.19), and the shear in a plane that contains the field. The crystal isn't polar, so an equal pressure on all sides gives no polarisation.", "No total e here reaches 0.1 C/m², and two programs' values can differ by 0.02 C/m², so e and the figures that follow from it are rough.", "The remaining notes are on the crystal's structure and ground state.", "The ground state's band edges weren't searched for again with spin–orbit coupling, so its gap with that may be too wide."]}, "run_times": {"this_property": ["r²SCAN+rVV10 finite-difference Γ-point phonons with their ground state (34 atoms, 3×3×3 k-mesh): 16 min on 16 vCPUs (AMD EPYC).", "r²SCAN DFPT permittivity and Born charges with their ground state (34 atoms, 3×3×3 k-mesh, further k-points of its own for the field's response): 5.3 min on 16 vCPUs (AMD EPYC).", "r²SCAN+rVV10 single point with Berry-phase polarisation, 5 runs (34 atoms, 3×3×3 k-mesh): 3.8 to 11 min each on 16 vCPUs (AMD EPYC), summing to 34 min.", "Together these used 15 vCPU-hours."]}}